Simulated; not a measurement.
{"material": "amorphous SiO₂/largely crystalline HfO₂ with an oxide layer of 75% Lu and 25% Be", "family": "dipole layers between amorphous silica and largely crystalline hafnia", "design": {"dopant": "Lu", "codopant": "Be", "share": 25}, "added_cations_1e14_per_cm2": {"Be": 1.81, "Lu": 5.44}, "method": "Learned potentials made this structure. NEP89 quenched the two films, and PET-MAD relaxed them, and then, with every mass set to 25 u, melted the middle of the stack at 5000 K, held it at 3200 K for 4.5 ps, cooled it to 1400 K in 9 ps and then to 100 K, and relaxed it. r²SCAN at 500 eV (PAW, Γ point, dipole correction) then relaxed it for up to 12 steps, towards 0.12 eV/Å. Atoms tagged 0 stayed where the potentials put them, and those tagged 2 moved as one body. The undoped stacks' and crystalline oxides' values were calculated beforehand in the DFT code, with the same PAW files. A threshold shift is the vacuum step of a blank, which is the same stack with a layer of HfO₂, less this stack's.", "check_against_measurements": "This method missed its check: for six elements, differences between mean shifts were 0.32 V off, where 0.25 was allowed and predicting no change gives 0.44. That supports a large change's direction, and not its size. The other quantities are unchecked. No measured shift was compared for Be. No measured shift was compared for Lu.", "limits": "There is no silicon channel, gate metal or fixed charge, and the layer was put at the interface by hand. The potentials have no explicit long-range electrostatics. PET-MAD's energies favour large dipoles more than r²SCAN's do, so it probably exaggerates differences between layers. The slab's free faces can set its gap. The melt's height is fixed by an assumed volume for each oxide, which the added thickness mostly repeats.", "note": "This is one small glass. Its step scatters from glass to glass by 0.6 to 1.2 V, depending on the layer, so only the mean of many is a prediction. A state's shares are as the DFT code divides it among the atoms, and another division would give other shares.", "zero_of_the_shifts": "The blank only adds HfO₂ to HfO₂, which should shift nothing, yet its vacuum step lies 0.26 ± 0.05 V from that of the stack with no layer, for an unknown cause. So the zero of these shifts is unsure by about that much, and those from the blank were mostly more negative than the measured ones. This layer's mean shift is negative from the blank and positive from the stack with no layer, so the calculation doesn't show which way it moves a threshold.", "threshold_shift_of_all_cells_V": {"mean": -0.246, "standard_error": 0.077, "cells": 128, "mean_from_the_stack_with_no_layer": 0.019}, "r2SCAN": {"vacuum_step_hafnia_less_silica_eV": -2.313, "slab_gap_eV": 3.954, "highest_filled_state_shares": {"O": 0.81, "Si": 0.02, "Hf": 0.0, "Lu": 0.17, "Be": 0.0}, "lowest_empty_state_shares": {"O": 0.39, "Si": 0.0, "Hf": 0.6, "Lu": 0.0, "Be": 0.0}, "threshold_shift_V": 0.851, "largest_force_left_eV_per_angstrom": 0.083, "dopants": {"Be": {"effective_coordination_number": 3.45, "oxygen_bond_angstrom": 1.609, "share_of_its_oxygens_on_Si": 0.29, "share_of_its_oxygens_on_Hf": 0.86}, "Lu": {"effective_coordination_number": 4.91, "oxygen_bond_angstrom": 2.183, "share_of_its_oxygens_on_Si": 0.58, "share_of_its_oxygens_on_Hf": 0.46}}, "Si_O_Si_bridges": 39, "oxygens_on_one_Si": 18, "O_O_bonds": 0}, "structure_from_the_learned_potentials": {"cell_angstrom": [10.5, 10.5, 29.0], "elements": "O Si O O O O O O O O O O O Si Si Si O O Si Si O O O O Si Si O Si Si O Si O Si O O O O Si O Si Si O O O Si O O O O O Si O O O O O O O Si O Si O Si O O Si Si Si Si O O O Hf O O Hf Hf O O O O O O O O O O O O Hf O O O Hf O Hf O O O O O O Hf O Hf O O Hf Hf Hf O O Hf O O O Hf Hf O O O O Hf O Hf Hf O Hf O Hf O Hf O O Hf Hf O O O Hf O O O Hf O Lu Be O O O O O O Lu Lu O O Lu Be Lu O Lu O", "tags": "0110011100010000110011011111000110010011100000101001011000011110001100111112112222211121222111121121222111221121222211221121212211222112221112121111111111111111111", "positions_angstrom": [[9.02, 7.674, 6.318], [8.7, 8.706, 12.387], [2.696, 8.086, 13.184], [6.569, 7.898, 8.928], [5.704, 0.952, 7.97], [1.505, 7.836, 15.614], [7.312, 5.955, 12.675], [2.744, 1.605, 10.105], [7.184, 9.766, 6.381], [5.627, 4.313, 5.752], [6.888, 3.154, 7.637], [0.738, 2.782, 11.258], [9.786, 10.264, 6.278], [10.114, 6.482, 6.656], [3.222, 9.884, 6.599], [6.782, 3.162, 6.009], [3.435, 7.247, 10.802], [7.254, 6.383, 19.321], [4.653, 4.762, 7.018], [9.652, 3.538, 6.293], [5.684, 5.914, 10.584], [1.879, 5.05, 10.35], [3.261, 10.345, 8.151], [5.855, 2.58, 10.031], [5.906, 5.461, 12.118], [2.038, 6.688, 10.186], [1.846, 9.656, 10.142], [5.566, 8.384, 16.352], [9.175, 4.836, 8.915], [6.327, 1.685, 5.518], [5.993, 0.391, 6.446], [6.853, 10.036, 10.378], [3.98, 7.672, 12.252], [0.166, 2.249, 6.152], [3.303, 5.57, 6.594], [0.706, 4.798, 12.804], [5.41, 5.811, 7.984], [2.508, 6.942, 7.011], [5.78, 1.059, 12.249], [6.402, 2.493, 11.572], [7.699, 8.844, 9.621], [2.224, 7.022, 8.603], [3.272, 8.268, 6.518], [9.987, 6.098, 8.248], [8.67, 9.215, 6.809], [1.891, 0.118, 5.977], [8.405, 8.094, 10.893], [4.352, 3.371, 7.855], [7.979, 2.347, 11.763], [10.084, 5.055, 5.846], [0.534, 0.724, 6.681], [9.764, 4.603, 10.398], [1.067, 7.062, 6.299], [1.53, 0.778, 12.457], [5.79, 3.838, 12.289], [8.748, 9.251, 8.43], [8.274, 3.358, 5.437], [9.363, 3.619, 7.876], [5.638, 2.512, 8.443], [3.094, 2.864, 12.522], [6.139, 10.021, 11.842], [4.768, 6.396, 12.894], [0.644, 4.435, 11.216], [4.597, 10.316, 5.878], [0.81, 0.624, 8.31], [6.348, 6.304, 9.184], [2.172, 1.975, 11.582], [0.282, 2.247, 18.75], [2.168, 0.381, 9.2], [7.698, 5.417, 9.179], [7.262, 9.418, 12.942], [0.884, 7.23, 11.202], [0.585, 7.031, 17.278], [1.379, 0.128, 15.7], [5.852, 5.201, 15.42], [1.961, 0.889, 23.13], [2.002, 10.05, 19.349], [0.082, 3.497, 19.771], [3.71, 7.288, 23.562], [3.71, 10.094, 23.503], [7.208, 10.096, 23.51], [7.212, 2.038, 23.561], [3.71, 4.845, 23.508], [5.345, 1.496, 18.921], [8.347, 4.234, 15.153], [8.516, 4.47, 17.576], [8.95, 4.892, 21.554], [3.898, 6.295, 19.678], [8.959, 7.613, 21.747], [8.959, 0.891, 23.133], [5.459, 10.14, 21.549], [2.657, 5.374, 14.696], [0.288, 2.408, 14.431], [5.41, 10.099, 19.34], [0.274, 8.987, 19.936], [1.96, 6.139, 23.135], [0.236, 6.065, 19.12], [5.958, 9.111, 17.721], [8.949, 10.14, 21.548], [8.785, 0.813, 14.421], [7.208, 4.847, 23.516], [5.459, 4.891, 21.553], [5.461, 0.89, 23.134], [6.361, 1.986, 15.985], [5.654, 5.267, 19.532], [3.699, 9.195, 19.948], [3.71, 2.035, 23.56], [0.211, 3.476, 22.035], [10.195, 1.138, 15.8], [2.25, 5.321, 19.494], [1.958, 4.887, 21.552], [1.777, 8.684, 17.896], [3.712, 8.725, 22.032], [1.961, 2.361, 21.743], [5.46, 7.612, 21.749], [1.958, 10.136, 21.547], [2.748, 9.335, 16.186], [8.799, 5.14, 19.447], [0.208, 10.095, 23.5], [0.211, 7.288, 23.56], [1.832, 1.647, 18.879], [4.396, 7.297, 16.538], [0.211, 8.724, 22.03], [8.498, 10.261, 16.827], [7.21, 3.481, 22.037], [9.058, 9.641, 19.165], [7.212, 7.289, 23.563], [3.711, 3.476, 22.034], [7.243, 9.326, 19.907], [6.83, 3.788, 16.425], [0.212, 2.036, 23.559], [8.959, 6.142, 23.138], [5.462, 2.363, 21.748], [7.214, 3.871, 19.95], [3.91, 5.305, 16.203], [5.461, 6.14, 23.138], [8.96, 2.364, 21.746], [0.209, 4.846, 23.506], [9.942, 0.897, 19.061], [3.746, 2.3, 18.076], [3.433, 3.629, 19.674], [1.96, 7.61, 21.745], [2.246, 5.656, 17.498], [7.21, 8.73, 22.034], [3.437, 0.146, 17.764], [9.73, 1.594, 12.613], [8.29, 8.724, 16.738], [10.46, 2.605, 17.2], [9.366, 7.691, 13.486], [10.137, 5.928, 15.832], [9.3, 8.089, 17.719], [7.125, 8.084, 15.773], [3.335, 3.209, 16.282], [1.239, 9.245, 11.949], [6.95, 0.208, 15.186], [9.714, 9.95, 12.149], [4.843, 9.519, 15.408], [7.919, 6.259, 14.533], [9.364, 4.631, 16.242], [2.15, 3.375, 14.263], [4.885, 9.023, 12.017], [1.071, 6.643, 13.826], [5.238, 4.288, 17.792]]}, "structure_after_r2SCAN": {"cell_angstrom": [10.5, 10.5, 29.0], "elements": "O Si O O O O O O O O O O O Si Si Si O O Si Si O O O O Si Si O Si Si O Si O Si O O O O Si O Si Si O O O Si O O O O O Si O O O O O O O Si O Si O Si O O Si Si Si Si O O O Hf O O Hf Hf O O O O O O O O O O O O Hf O O O Hf O Hf O O O O O O Hf O Hf O O Hf Hf Hf O O Hf O O O Hf Hf O O O O Hf O Hf Hf O Hf O Hf O Hf O O Hf Hf O O O Hf O O O Hf O Lu Be O O O O O O Lu Lu O O Lu Be Lu O Lu O", "tags": "0110011100010000110011011111000110010011100000101001011000011110001100111112112222211121222111121121222111221121222211221121212211222112221112121111111111111111111", "positions_angstrom": [[9.02, 7.674, 6.318], [8.703, 8.795, 12.339], [2.762, 8.199, 13.132], [6.569, 7.898, 8.928], [5.704, 0.952, 7.97], [1.314, 8.171, 15.3], [7.4, 5.956, 12.63], [2.798, 1.592, 10.084], [7.184, 9.766, 6.381], [5.627, 4.313, 5.752], [6.888, 3.154, 7.637], [0.795, 2.773, 11.19], [9.786, 10.264, 6.278], [10.114, 6.482, 6.656], [3.222, 9.884, 6.599], [6.782, 3.162, 6.009], [3.471, 7.24, 10.79], [7.108, 6.852, 19.003], [4.653, 4.762, 7.018], [9.652, 3.538, 6.293], [5.692, 5.921, 10.584], [1.884, 5.071, 10.318], [3.261, 10.345, 8.151], [5.8, 2.586, 10.04], [5.962, 5.519, 12.12], [2.068, 6.704, 10.186], [1.835, 9.652, 10.132], [5.428, 8.626, 16.064], [9.175, 4.836, 8.915], [6.327, 1.685, 5.518], [5.993, 0.391, 6.446], [6.861, 10.106, 10.31], [4.025, 7.745, 12.209], [0.166, 2.249, 6.152], [3.303, 5.57, 6.594], [0.658, 4.799, 12.73], [5.41, 5.811, 7.984], [2.508, 6.942, 7.011], [5.85, 1.114, 12.308], [6.396, 2.572, 11.552], [7.684, 8.869, 9.594], [2.224, 7.022, 8.603], [3.272, 8.268, 6.518], [9.987, 6.098, 8.248], [8.67, 9.215, 6.809], [1.891, 0.118, 5.977], [8.407, 8.152, 10.869], [4.352, 3.371, 7.855], [7.976, 2.44, 11.655], [10.084, 5.055, 5.846], [0.534, 0.724, 6.681], [9.762, 4.583, 10.386], [1.067, 7.062, 6.299], [1.672, 0.829, 12.484], [5.799, 3.895, 12.308], [8.748, 9.251, 8.43], [8.274, 3.358, 5.437], [9.363, 3.619, 7.876], [5.638, 2.512, 8.443], [3.134, 2.981, 12.44], [6.156, 10.083, 11.766], [4.869, 6.522, 12.886], [0.659, 4.421, 11.154], [4.597, 10.316, 5.878], [0.81, 0.624, 8.31], [6.348, 6.304, 9.184], [2.251, 2.013, 11.55], [0.159, 2.762, 18.353], [2.168, 0.381, 9.2], [7.698, 5.417, 9.179], [7.265, 9.488, 12.864], [0.948, 7.243, 11.27], [0.49, 7.301, 16.947], [1.07, 0.376, 15.801], [5.904, 5.406, 15.267], [1.838, 1.372, 22.82], [1.913, 10.415, 18.989], [-0.058, 3.901, 19.478], [3.587, 7.771, 23.252], [3.587, 10.578, 23.193], [7.086, 10.58, 23.2], [7.089, 2.521, 23.251], [3.587, 5.329, 23.198], [5.253, 1.873, 18.653], [8.367, 4.189, 15.096], [8.41, 4.819, 17.417], [8.827, 5.375, 21.244], [3.793, 6.731, 19.376], [8.836, 8.097, 21.437], [8.836, 1.375, 22.823], [5.336, 10.623, 21.239], [2.61, 5.56, 14.441], [0.237, 2.503, 14.275], [5.288, 10.466, 19.013], [0.107, 9.594, 19.555], [1.838, 6.623, 22.825], [0.157, 6.487, 18.865], [5.678, 9.274, 17.502], [8.826, 10.624, 21.239], [8.669, 1.039, 14.301], [7.085, 5.331, 23.206], [5.336, 5.375, 21.244], [5.338, 1.374, 22.824], [6.183, 2.226, 15.816], [5.536, 5.704, 19.226], [3.583, 9.609, 19.673], [3.587, 2.519, 23.25], [0.088, 3.96, 21.725], [9.956, 1.493, 15.738], [2.162, 5.743, 19.188], [1.835, 5.371, 21.242], [1.81, 8.886, 17.657], [3.589, 9.209, 21.722], [1.838, 2.844, 21.433], [5.337, 8.096, 21.439], [1.835, 10.62, 21.238], [2.581, 9.613, 15.933], [8.683, 5.663, 19.168], [0.085, 10.579, 23.19], [0.088, 7.771, 23.25], [1.64, 2.043, 18.552], [4.244, 7.542, 16.155], [0.088, 9.208, 21.721], [8.174, 10.479, 16.642], [7.087, 3.964, 21.728], [8.885, 10.1, 18.662], [7.089, 7.773, 23.253], [3.588, 3.96, 21.724], [7.156, 9.789, 19.565], [6.78, 3.981, 16.317], [0.089, 2.52, 23.25], [8.836, 6.625, 22.828], [5.34, 2.847, 21.439], [7.088, 4.35, 19.67], [3.88, 5.555, 15.912], [5.338, 6.624, 22.829], [8.837, 2.848, 21.437], [0.086, 5.329, 23.196], [9.669, 1.45, 18.231], [3.644, 2.674, 17.842], [3.308, 4.039, 19.427], [1.837, 8.094, 21.435], [2.173, 5.947, 17.191], [7.087, 9.214, 21.725], [3.324, 0.526, 17.49], [9.708, 1.682, 12.508], [8.11, 8.94, 16.444], [10.465, 3.338, 16.818], [9.35, 7.791, 13.436], [10.101, 6.032, 15.628], [9.22, 8.386, 17.378], [6.98, 8.244, 15.564], [3.268, 3.464, 16.035], [1.265, 9.341, 11.963], [6.711, 0.54, 14.821], [9.722, 10.038, 12.106], [4.74, 9.81, 15.151], [7.966, 6.306, 14.512], [9.478, 4.6, 16.182], [2.069, 3.529, 14.123], [4.898, 9.104, 11.909], [0.991, 6.734, 13.595], [5.092, 4.595, 17.564]]}, "run_times": ["melt and quench of 2 cells with the learned potential PET-MAD, 64 runs (163 atoms): 2,660 to 5,688 s each on 4 vCPUs (AMD EPYC, Intel Xeon).", "r²SCAN relaxation, 128 runs (163 atoms): 134 to 571 s each on 16 vCPUs (AMD EPYC, Intel Xeon).", "HSE06 single point, 4 runs (163 atoms): 427 to 854 s each on 16 vCPUs (AMD EPYC, Intel Xeon)."]}